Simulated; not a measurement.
{"formula": "Ta2C", "space_group": "P-3m1", "property": "thermal expansion", "method": {"name": "the quasi-harmonic approximation to first order (Grüneisen's relation), by finite displacements in r²SCAN", "program": "The DFT code for the forces and stresses, with our own scripts for the phonons and their sums", "known_error": "In our test of r²SCAN on 24 metals, mostly elements, the mean coefficient near 300 K was typically 10% from the measured one, and nine in ten were within 27%, while along an axis r²SCAN and PBEsol differed by up to 7 × 10⁻⁶/K in seven metals, and by 17 in a layered one."}, "notes": ["The phonons are frozen waves at 3 special wavevectors, in supercells of up to 12 atoms, with the crystal pulled and pushed by up to 0.8%.", "The modes and the stiffness are kept as at 0 K, so above 300 K a real crystal's coefficient usually rises further than these do.", "The full quasi-harmonic approximation, which lets the crystal soften as it swells and here, as a simplification, takes each frequency as a straight line in the strain, is no surer than the first order.", "In our test, a finer set of wavevectors typically moved the Grüneisen parameter of a group of modes by under 0.1, but by up to 0.4, and its mean frequency by up to 6%.", "The listed modes are at the volume of 0 K, and their Grüneisen parameters are for pressure from all sides. A single mode's is less sure than a group's, above all at a low frequency.", "In a metal the axes are much less sure than their mean.", "Left out are defects, melting and other changes of phase, and any anharmonicity beyond the modes' shift with strain.", "A mean coefficient is over the directions, and at one temperature unless a range is named. The bulk moduli are Reuss's bound. Those at 0 and 300 K are the static lattice's at those temperatures' volumes, so they have only the softening that comes from swelling. The modes are grouped by frequency, and their Grüneisen parameters are weighted by heat capacity. Those, the thermal pressures and any compliances are at the volume of 0 K with zero-point motion, and the mean coefficient is the thermal pressure over three times the modulus there.", "Wavevectors q are in the reciprocal axes of the conventional cell.", "The values leave out spin–orbit coupling."], "caution": "The crystal's structure or ground state is in some doubt; see the notes after the results.", "values": {"mean_linear_expansion_at_300_K_1e-6_per_K": 4.4, "expansion_by_axis_at_300_K_1e-6_per_K": {"a": 4.4, "b": 4.4, "c": 4.3}, "thermal_pressure_by_axis_at_300_K_MPa_per_K": {"a": 3.5, "b": 3.5, "c": 3.5}, "compliances_at_0_K_per_TPa": {"S11 + S12": 1.73, "S13": -0.48, "S33": 2.17}, "mean_linear_expansion_by_temperature_1e-6_per_K": {"100 K": 2.5, "200 K": 3.7, "300 K": 4.4, "400 K": 4.7, "500 K": 4.9, "700 K": 5.2, "1000 K": 5.3, "1300 K": 5.4}, "mean_linear_expansion_from_300_to_1000_K_1e-6_per_K": 5.0, "fully_quasi_harmonic_expansion_at_300_K_1e-6_per_K": 4.4, "mean_gruneisen_parameter_at_300_K": 1.47, "mean_frequency_by_third_of_the_modes_cm-1": {"lowest": 130, "middle": 181, "highest": 644}, "gruneisen_parameter_by_third_of_the_modes": {"lowest": 1.5, "middle": 1.5, "highest": 1.3}, "part_of_mean_expansion_by_third_of_the_modes_1e-6_per_K": {"lowest": 1.8, "middle": 1.8, "highest": 0.8}, "thermal_pressure_at_300_K_MPa_per_K": 3.5, "zero_point_swelling_percent_of_volume": 0.35, "volume_at_300_K_Å3_per_atom": 13.89, "density_at_300_K_g_per_cm3": 14.91, "static_bulk_modulus_GPa": 272, "bulk_modulus_at_0_K_GPa": 269, "bulk_modulus_at_300_K_GPa": 266, "heat_capacity_at_constant_pressure_at_300_K_J_per_K_mol_atoms": 20.1, "specific_heat_at_300_K_J_per_g_K": 0.161, "electrons_part_of_heat_capacity_J_per_K_mol_atoms": 0.2, "calculated_wavevectors": [{"at": "q = (1/4, 0, 1/4)", "percent_of_zone": 25.0, "modes_as_cm-1_and_gruneisen_parameter": [[106, 1.9], [113, 1.6], [135, 1.2], [156, 1.7], [167, 1.6], [194, 1.48], [622, 1.38], [642, 1.25], [646, 1.21]]}, {"at": "q = (0, 1/4, 1/4)", "percent_of_zone": 25.0, "modes_as_cm-1_and_gruneisen_parameter": [[92, 0.9], [101, 0.9], [138, 1.8], [155, 2.1], [162, 1.4], [198, 1.53], [624, 1.36], [645, 1.27], [657, 1.21]]}, {"at": "q = (1/4, 1/4, 1/4)", "percent_of_zone": 50.0, "modes_as_cm-1_and_gruneisen_parameter": [[135, 1.5], [146, 1.5], [162, 1.8], [171, 1.12], [189, 1.59], [202, 1.64], [610, 1.35], [658, 1.23], [679, 1.24]]}]}, "measured": ["Measured: density 15.1 g/cm³ (298 K).", "Measured: density 15.04 g/cm³ (X-ray).", "Measured: heat capacity 60.95 J/(mol K) (298.15 K).", "Measured: heat capacity 60.95 J/(mol K), or 20.32 J/(K·mol of atoms) (298.15 K).", "Measured: linear thermal expansion coefficient 7.8 10⁻⁶/K.", "Measured: volume 13.77 Å³/atom (293 K, diffraction)."], "structure": {"cell": {"a": 3.11, "c": 4.943}, "sites": [["Ta", "2d", "1/3", "2/3", 0.2534], ["C", "1a", 0, 0, 0]], "relaxed_in": "r²SCAN", "starting_structure": "a measured one from the Crystallography Open Database"}, "ground_state": {"method": "r²SCAN", "program": "dft", "energy_above_hull_meV_per_atom": 0, "magnetic_order": "none"}, "notes_on_the_results": {"notes": ["The wavevectors were chosen by the learned potentials PET-OMAD and PET-MAD, which give 5.1 and 3.5 × 10⁻⁶/K for the mean coefficient, on structures that the potentials relaxed and DFT didn't. In our tests such a set typically missed a denser one's mean coefficient by 1%, and one time in ten by 4%, and an axis by three times as much.", "No mode at these wavevectors has a negative Grüneisen parameter.", "In DFT the crystal has no imaginary mode at the wavevectors that were calculated for these numbers, near the volume that zero-point motion gives it. The electrons are smeared by 0.25 eV, which can hide an instability that comes from states near the Fermi level. The crystal is stable throughout the zone in the learned potentials PET-OMAD, PET-MAD and PET-OMat, on structures that the potentials relaxed and DFT didn't.", "A separate calculation of its harmonic spectrum, by frozen waves, found no imaginary mode at its own wavevectors.", "The remaining notes are on the crystal's structure and ground state.", "Learned potentials relaxed some other structures of this formula and put them higher, and DFT didn't calculate them, so one may still be lower."]}, "run_times": {"this_property": ["The learned potential PET-OMAD, relaxation, and quasi-harmonic phonons in supercells (3-atom unit cell): 46 s on 4 vCPUs (AMD EPYC).", "The learned potential PET-MAD, relaxation, and quasi-harmonic phonons in supercells (3-atom unit cell): 61 s on 4 vCPUs (AMD EPYC).", "The learned potential PET-OMat, relaxation, and quasi-harmonic phonons in supercells (3-atom unit cell): 45 s on 4 vCPUs (AMD EPYC).", "r²SCAN single point, 12 runs (3 atoms, 3,600 k-points): 9 to 11 s each on 4 vCPUs (AMD EPYC), summing to 2.0 min.", "r²SCAN single point, 44 runs (12 atoms): from 9 s to 14 s (both of those: 180 k-points) on 16 vCPUs (AMD EPYC), summing to 8.8 min.", "Together these used 2.6 vCPU-hours."]}}